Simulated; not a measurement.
{"formula": "Pr5Si2O8(SeO3)3F", "space_group": "P-1", "property": "point defect", "of": {"defect": "O on F's site"}, "method": {"name": "HSE06 supercell at one k-point, with the atoms held where r²SCAN left them after a search in PBEsol, and corrected for its size", "program": "VASP 6.6.1, with our DFT code for the band gap and the permittivities, and pydefect 0.10.1 for the correction"}, "notes": ["Charges from +3 to −1 were calculated, in a supercell of 112 atoms whose images lie 9.9 Å apart. There, at one mean-value k-point, away from Γ, VASP relaxed 18 defect structures with PBEsol, and then, with r²SCAN, the best at each charge that the defect held. A relaxation stops, often at its first step in the second functional, once it is predicted to gain under 4 meV more in the first or 8 meV in the second, and that gain is counted. One that runs out of steps may have up to 50 meV left. The size correction (after Kumagai and Oba) uses a static permittivity of 10.9 to 17.3 by axis.", "The remaining notes are on the crystal's structure and ground state.", "Pr is calculated as trivalent, with its 4f electrons held in the core, so their moment and levels are left out. Its PAW file is pslibrary's, regenerated with an added f projector that was set by agreement with VASP.", "Pr's filled 4f level can really lie above the anions' bands, and narrow the gap greatly.", "The gap in r²SCAN is usually too narrow, unless a real 4f level lies inside it."], "caution": "Some of these results are doubtful; see the notes after them.", "structure": {"cell": {"a": 7.059, "b": 9.865, "c": 12.927, "alpha": 70.55, "beta": 76.87, "gamma": 69.47}, "sites": [["Pr", "2i", 0.0951, 0.1365, 0.3961], ["Pr", "2i", 0.298, 0.9738, 0.7365], ["Pr", "2i", 0.2983, 0.4185, 0.6228], ["Pr", "2i", 0.3107, 0.9197, 0.1441], ["Pr", "2i", 0.3524, 0.4701, 0.2605], ["Si", "2i", 0.1183, 0.7229, 0.3832], ["Si", "2i", 0.4779, 0.7941, 0.5287], ["Se", "2i", 0.0836, 0.6273, 0.8386], ["Se", "2i", 0.0869, 0.226, 0.8924], ["Se", "2i", 0.464, 0.2932, 0.0264], ["O", "2i", 0.0214, 0.9053, 0.3448], ["O", "2i", 0.0227, 0.0852, 0.8733], ["O", "2i", 0.0296, 0.6277, 0.3326], ["O", "2i", 0.0896, 0.6615, 0.5178], ["O", "2i", 0.0944, 0.8019, 0.7617], ["O", "2i", 0.0961, 0.3772, 0.2289], ["O", "2i", 0.143, 0.1614, 0.0221], ["O", "2i", 0.2456, 0.905, 0.526], ["O", "2i", 0.293, 0.5151, 0.78], ["O", "2i", 0.3224, 0.1947, 0.8112], ["O", "2i", 0.3542, 0.6904, 0.3185], ["O", "2i", 0.3626, 0.6732, 0.0881], ["O", "2i", 0.3778, 0.1703, 0.587], ["O", "2i", 0.4284, 0.1968, 0.3692], ["O", "2i", 0.4388, 0.692, 0.8711], ["O", "2i", 0.4537, 0.8987, 0.9499], ["O", "2i", 0.4916, 0.3879, 0.4418], ["F", "2i", 0.3468, 0.0482, 0.2565]], "relaxed_in": "r²SCAN", "starting_structure": "a calculated one from the Materials Project"}, "values": {"host_band_gap_eV": 5.58, "stable_charges": [1, 0, -1], "transition_levels": [{"charges": "+1/0", "above_valence_band_eV": 0.58, "below_conduction_band_eV": 5.0}, {"charges": "0/-1", "above_valence_band_eV": 1.23, "below_conduction_band_eV": 4.35}]}, "ground_state": {"method": "r²SCAN", "program": "our DFT code", "energy_above_hull_meV_per_atom": 0, "magnetic_order_without_4f_moments": "none"}, "notes_on_the_results": {"notes": ["VASP then ran HSE06 on four of the defect's structures and on the perfect cell, with the atoms held. Those are the states that were stable in r²SCAN or might become so, and the hybrid hasn't tested any other charge. The valence-band top is the perfect cell's highest level, moved by r²SCAN's step from its k-point to the true top, and the gap of 5.6 eV is HSE06's by our DFT code. The 4f electrons of Pr are held in the core, so any band edge, level or trapping that they would bring is left out.", "As the Fermi level rises through the gap, the defect's charge goes from +1 to 0, then −1. (+1/0) lies 0.58 eV above the valence-band top and 5.00 eV below the conduction-band bottom. (0/−1) lies 1.23 eV above the valence-band top and 4.35 eV below the conduction-band bottom.", "Counting from the valence-band top, the study from r²SCAN's energies, in the same gap, has (+1/0) at 0.43 eV; (0/−1) at 1.31 eV.", "At a charge of −1, it has 3 Pr at 2.20 to 2.31 Å and 2 O at 2.70 to 2.75 Å, where F had 3 Pr at 2.33 to 2.46 Å and 2 O at 2.65 to 2.69 Å. At a charge of 0, with one unpaired electron and 85% of the atoms' spin on one O, it has 3 Pr at 2.35 to 2.45 Å and 3 O at 2.63 to 2.80 Å, where F had 3 Pr at 2.33 to 2.46 Å and 3 O at 2.65 to 2.91 Å. At a charge of +1, it has 1 O at 1.49 Å, 1 Si at 1.69 Å and 1 Pr at 2.47 Å, where F had 3 Pr at 2.33 to 2.46 Å and 2 O at 2.65 to 2.69 Å (of which 2 Pr are now 3.79 to 4.42 Å away and 2 O are now 2.96 to 4.20 Å away), and lies 3.0 Å off the site, and one O atom has moved 1.2 Å towards the defect's site.", "At a charge of +2, HSE06 leaves a force of 1.3 eV/Å, net of any in the perfect cell, on an atom of a localised state that misses being stable by 0.06 eV, so that state might gain up to some tenths of an eV by relaxing.", "At a charge of +1 at least one starting structure didn't settle, or rearranged the whole cell, and is left out. A real Pr ion may take a hole itself, and turn tetravalent, so a state or level that has holes on other atoms may not be real.", "At a charge of +1 it has moved so far that it is really an interstitial beside a vacancy. Only the nearest neighbours are listed, so longer bonds may be left out.", "In the study in r²SCAN, the last hole at a charge of +1 is bound hardly more deeply, if at all, than one that traps itself in the perfect crystal, which gains 0.85 eV with its self-interaction avoided. So it may belong or pass to the host, and that charge may not be stable. HSE06 often makes so wide a gap too narrow, by a few tenths of an eV or, in the widest, by over 2 eV, so levels may lie further from one edge or both than is given, and one just inside the true gap may be missed."], "on_the_method": {"known_error": "This sort of defect wasn't checked systematically, but donors' levels deeper than 0.1 eV were 0.3 eV from measured ones on average, and anion vacancies' 0.5 eV."}}, "run_times": {"this_property": ["Our DFT code, r²SCAN single point (56 atoms, 18 k-points): 17 s on 16 vCPUs (AMD EPYC).", "Our DFT code, HSE06 single point with band energies (56 atoms, 8 k-points, bands at 5 k-points): 8.6 min on 32 vCPUs (AMD EPYC).", "Our DFT code, r²SCAN single point with band energies (56 atoms, 24 k-points, bands at 4 k-points): 16 s on 16 vCPUs (AMD EPYC).", "Our DFT code, r²SCAN DFPT Γ-point phonons, permittivity and Born charges with their ground state (56 atoms, 18 k-points, 32-point k-mesh for the field's response in a reduced basis): 3.9 h on 16 vCPUs (AMD EPYC).", "pydefect, finite-size charge corrections, 24 runs: 2 to 4 s each on 4 vCPUs (AMD EPYC), summing to 67 s.", "Its runs, timed or not, include those on the perfect crystal, and the semilocal search for the defect's structures."]}}